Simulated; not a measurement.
{"formula": "InHfIrO6", "space_group": "P4_2nm", "property": "orbital make-up of the electronic states", "method": {"name": "r²SCAN, with Löwdin's projections of the states", "program": "our DFT code", "known_error": "In our tests on 61 crystals, our DFT code and VASP agreed within 0.05 eV on a centre and 1 point on a share nine times in ten, but another choice of orbitals often changes a share by 10 to 60% of itself, and typically moves a centre by 0.1 eV, or by 0.3 for an early metal's d and 0.7 for a metal's p."}, "notes": ["Our DFT code projects the states on free atoms' orbitals, made orthogonal by Löwdin's method, and our own script averages over energy, so counts and shares are approximate.", "A shell's centre is the mean energy of the middle 80% of its filled states, over all its element's atoms, and its marks are the means around their 10% and 90% points. Its count includes its share of the bonds, so a formally empty shell has one too.", "What a shell has below the lowest energy that is counted, as in the 2s bands of N, O and F, is left out, so its count can be short.", "Energies are from the valence-band top, and states are counted down to −12 eV, or −17 for In 5s. A shell may have gaps between its marks, so its centre is a mean and needn't be a level. Weight in a distant band can pull a mark far out, and the centre too.", "The shares of the highest filled and the lowest empty state are means over any states that are degenerate with them. Those within 0.3 eV can differ, since a flatter band nearby can outweigh that state.", "The rest of the states lies in shells that aren't named, such as most elements' outer s, or in no orbital, as between the atoms. Most metals' empty p shells aren't projected on, so their neighbours' counts and shares take in part of that weight.", "These states are calculated without spin–orbit coupling, which would split Hf 5d, In 5p and Ir 5d.", "The remaining notes are on the crystal's structure and ground state.", "The magnetic orders were compared without spin–orbit coupling, which is strong on Ir, and can change which is lowest.", "r²SCAN can choose the wrong magnetic order, or give one to a crystal that really has none."], "caution": "The crystal's structure or ground state is in some doubt; see the notes after the results.", "values": {"filled_shells": {"In 5s": {"electrons_per_atom": 0.5, "centre_eV": -5.78, "lower_mark_eV": -7.5, "upper_mark_eV": -1.9}, "In 5p": {"electrons_per_atom": 0.7, "centre_eV": -4.47, "lower_mark_eV": -6.7, "upper_mark_eV": -1.7}, "Hf 5d": {"electrons_per_atom": 1.6, "centre_eV": -4.25, "lower_mark_eV": -6.8, "upper_mark_eV": -1.9}, "Ir 5d": {"electrons_per_atom": 6.3, "centre_eV": -4.04, "lower_mark_eV": -6.9, "upper_mark_eV": -0.3}, "O 2p": {"electrons_per_atom": 4.9, "centre_eV": -3.48, "lower_mark_eV": -6.4, "upper_mark_eV": -1.3}}, "shares_within_0.3_eV_of_the_valence_band_top_percent": {"Ir 5d": 50, "O 2p": 43, "Hf 5d": 1, "In 5p": 1, "In 5s": 1, "the rest": 3}, "shares_within_0.3_eV_of_the_conduction_band_bottom_percent": {"Ir 5d": 56, "O 2p": 37, "Hf 5d": 3, "In 5p": 1, "In 5s": 1, "the rest": 2}, "shares_of_the_highest_filled_state_percent": {"Ir 5d": 58, "O 2p": 35, "Hf 5d": 2, "In 5p": 1, "the rest": 4}, "shares_of_the_lowest_empty_state_percent": {"Ir 5d": 56, "O 2p": 35, "Hf 5d": 5, "In 5s": 1, "In 5p": 1, "the rest": 2}}, "structure": {"cell": {"a": 4.748, "c": 9.675}, "sites": [["In", "2a", 0, 0, 0], ["Hf", "2a", 0, 0, 0.334], ["Ir", "2a", 0, 0, 0.6665], ["O", "4c", 0.1851, 0.1851, 0.5052], ["O", "4c", 0.1928, 0.1928, 0.8207], ["O", "4c", 0.2137, 0.2137, 0.173]], "relaxed_in": "r²SCAN", "starting_structure": "a calculated one from the Alexandria database"}, "ground_state": {"method": "r²SCAN", "program": "our DFT code", "energy_above_hull_meV_per_atom": 71, "magnetic_order": "antiferromagnetic"}, "notes_on_the_results": {"notes": ["The remaining notes are on the crystal's structure and ground state.", "Without a U, the gap in r²SCAN of a compound with moments on an open d shell can be several times too narrow.", "By the formula's charges, its Ir has four 5d electrons, and in an octahedron spin–orbit coupling usually leaves such an ion with no moment (J = 0). So the real crystal may well have no moments on Ir, and no order of them. In our tests K₂OsBr₆ and Ba₂YIrO₆ kept their moments even with the coupling, though both are really non-magnetic (Warzanowski et al., doi:10.1103/PhysRevB.108.125120, 2023; and Hammerath et al., arXiv:1707.06027, 2017)."]}, "run_times": {"this_property": ["Our DFT code, r²SCAN single point with density of states (36 atoms, 5×5×5 k-mesh, 9×9×9 k-mesh for the density of states, spin-polarised): 4.7 min on 16 vCPUs (AMD EPYC)."]}}